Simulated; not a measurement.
{"formula": "La3ONS2", "space_group": "C2/m", "property": "relaxed structure and formation energy", "method": {"name": "r²SCAN", "program": "dft", "known_error": "On compounds other than oxides and halides in our tests, it missed measured formation enthalpies by 0.06 eV per atom and volumes by 1.6% on average. Its competing phases and elements may have used any of our builds. Put on one zero, their energies agreed within 0.13 meV per atom in nine of ten, but about one magnetic run in fifty ended in another state."}, "notes": ["A learned potential took the relaxation's first steps, and DFT finished it. No distortion of lower symmetry was looked for, except any that an order of spins or orbitals brings, so the crystal may be unstable against one.", "The hull is built from a list of measured and predicted phases of these elements, in the same method. Most of those were relaxed by a learned potential and then loosely by DFT, which in a few left the potential's cell as it was.", "A label such as La1 counts that element's sites, in the structure's order.", "Our list of phases has no other structure of this formula, so none was compared.", "The gap in r²SCAN is typically 20 to 30% too narrow, by our tests."], "values": {"formation_energy_eV_per_atom": -2.652, "energy_above_hull_meV_per_atom": 4, "cohesive_energy_eV_per_atom": 6.27, "band_gap_eV": 2.28, "gap_is_direct": true, "least_direct_gap_eV": 2.28, "density_g_per_cm3": 5.24, "volume_Å3_per_atom": 23.15, "magnetic_order": "none", "dimensions_of_bonding": 3, "is_polar": false, "nearest_neighbours_Å": {"La–N": 2.26, "La–O": 2.4, "La–S": 2.92}, "neighbours": {"La1": "1 N at 2.35 Å, 2 O at 2.40 Å and 3 S (1 at 3.02 and 2 at 3.10 Å)", "La2": "1 N at 2.26 Å and 5 S (2 at 2.92, 2 at 2.94 and 1 at 3.22 Å) [LaNS₅ octahedron, uneven bonds, angles 85 to 100°]", "La3": "2 O at 2.42 and 2.46 Å, 2 N at 2.49 Å and 3 S (1 at 3.11 and 2 at 3.14 Å)", "O": "4 La (2 at 2.40, 1 at 2.42 and 1 at 2.46 Å)", "N": "4 La (1 at 2.26, 1 at 2.35 and 2 at 2.49 Å)", "S1": "6 La at 2.92 to 3.14 Å", "S2": "5 La (2 at 2.94, 2 at 3.10 and 1 at 3.22 Å)"}, "shortest_distances_of_other_pairs_Å": {"La–La": 3.75}, "lowest_mixture_of_other_formulas": [{"formula": "La4N2S3", "space_group": "Pnnm", "share_of_atoms": 0.643, "formation_energy_eV_per_atom": -2.21, "structure_is_from": "the Materials Project"}, {"formula": "La2O2S", "space_group": "P-3m1", "share_of_atoms": 0.357, "formation_energy_eV_per_atom": -3.46, "structure_is_from": "the Materials Project"}], "energy_above_that_mixture_meV_per_atom": 4}, "structure": {"cell": {"a": 15.88, "b": 4.091, "c": 10.07, "beta": 97.78}, "sites": [["La", "4i", 0.0447, 0, 0.2696], ["La", "4i", 0.2014, 0, 0.6706], ["La", "4i", 0.3854, 0, 0.0481], ["O", "4i", 0.4663, 0, 0.8565], ["N", "4i", 0.1013, 0, 0.8105], ["S", "4i", 0.2108, 0, 0.1552], ["S", "4i", 0.369, 0, 0.5235]], "relaxed_in": "r²SCAN", "before_relaxation": {"source": "a calculated one, made by putting other elements into a structure from the Materials Project or the Crystallography Open Database and relaxing it with the learned potential PET-OMat", "space_group": "C2/m", "cell": {"a": 15.911, "b": 4.081, "c": 10.04, "beta": 97.24}, "sites": [["La", "4i", 0.0427, 0, 0.2712], ["La", "4i", 0.2031, 0, 0.6702], ["La", "4i", 0.385, 0, 0.0483], ["O", "4i", 0.4673, 0, 0.8553], ["N", "4i", 0.1023, 0, 0.8105], ["S", "4i", 0.2099, 0, 0.1559], ["S", "4i", 0.3704, 0, 0.5211]]}}, "notes_on_the_results": {"notes": ["Through its 2 O, 1 N and 3 S, La1 shares edges with 9 La, and corners with 4 La (La–N/S–La 122 to 178°). Through its 1 N and 5 S, La2 shares edges with 10 La, and corners with 5 La (La–N/S–La 122 to 176°). Through its 2 O, 2 N and 3 S, La3 shares edges with 12 La, and corners with 3 La.", "The formation energy is relative to double hcp La, O₂ molecules, N₂ molecules and orthorhombic S₈.", "No moments survive from a start with parallel spins.", "The band gap is direct, at the zone-boundary point k = (1, 0, 0). Here k is in the reciprocal axes of the conventional cell."]}, "run_times": {"relaxation_and_ground_state": ["r²SCAN single point, 2 runs (14 atoms): 17 s (36 k-points, spin-polarised) and 23 s (120 k-points) on 4 vCPUs (AMD EPYC).", "r²SCAN relaxation (14 atoms, 36 k-points, 6 steps): 7 s on 16 vCPUs (AMD EPYC).", "r²SCAN single point with band energies (14 atoms, 36 k-points, bands at 62 k-points): 10 s on 16 vCPUs (AMD EPYC).", "r²SCAN single point with band energies (14 atoms, 36 k-points, bands at 20 k-points): 18 s on 4 vCPUs (AMD EPYC).", "Together these used 8.4 vCPU-minutes."]}}